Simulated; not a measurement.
{"formula": "In3CrF6", "space_group": "P4/mnc", "property": "refractive index and optical absorption", "method": {"name": "r²SCAN+U by independent particles, moved to HSE06's gap, without excitons, local fields, phonons or spin–orbit coupling", "program": "dft", "known_error": "We have no test on magnets, and in our tests on 54 other crystals with direct gaps over 1.2 eV, it missed the refractive index measured below the gap by 3% on average."}, "notes": ["In a magnet one shift for all transitions is crude, and those within an ion's own shell, which colour many such crystals, are missing.", "Spin–orbit coupling, which is left out, may change the gap and this spectrum.", "The onsets share the error of HSE06's gap. In our tests on 44 magnetic insulators of 3d metals, HSE06 missed the measured gap, mostly an edge of absorption, by 0.7 eV on average, and was usually too wide.", "The remaining notes are on the crystal's structure and ground state.", "In our tests on five chlorides and bromides, the gap in r²SCAN with a U was up to 1.5 eV too narrow. We have tested no fluoride, whose gap may be several eV too narrow.", "r²SCAN+U can choose the wrong magnetic order, or give one to a crystal that really has none."], "caution": "Some of these results are doubtful; see the notes after them.", "values": {"refractive_index_at_long_wavelengths": 2.04, "electronic_permittivity": 4.15, "refractive_index_at_589_nm": 2.16, "refractive_index_at_589_nm_by_polarisation": {"across c": 2.15, "along c": 2.17}, "birefringence_at_long_wavelengths": 0.006, "birefringence_at_589_nm": 0.011, "abbe_number": null, "onset_of_direct_absorption_at_1_per_μm_eV": 3.42, "onset_above_band_gap_eV": 0.91, "onset_of_direct_absorption_at_10_per_μm_eV": 3.69, "direct_absorption_at_589_nm_per_μm": 0, "efficiency_of_an_ideal_solar_cell_0.5_μm_thick_by_direct_absorption_percent": 1.2}, "structure": {"cell": {"a": 6.192, "c": 9.081}, "sites": [["In", "2a", 0, 0, 0], ["In", "4d", 0, 0.5, 0.25], ["Cr", "2b", 0, 0, 0.5], ["F", "4e", 0, 0, 0.2884], ["F", "8h", 0.2196, 0.3673, 0]], "relaxed_in": "r²SCAN+U (U = 1 eV on Cr)", "starting_structure": "a calculated one from the Alexandria database"}, "ground_state": {"method": "r²SCAN+U", "program": "dft", "energy_above_hull_meV_per_atom": 78, "magnetic_order": "antiferromagnetic", "kind_of_order_is_decided_in_this_method": false}, "notes_on_the_results": {"notes": ["Every transition is moved up by 0.77 eV, which makes the least direct gap 3.25 eV, as in HSE06. The band gap in HSE06 is 2.51 eV, and without phonons nothing is absorbed between the two.", "The transition across r²SCAN+U's least direct gap, at A, is forbidden or nearly so: its Kane energy 2|p|²/m is under 0.01 eV. The first transition at that point whose mean Kane energy is 1 eV or more lies 0.35 eV higher.", "Some polarisation reaches 1 per μm at 3.39 eV, and at 3.50 eV all of them do, a spread of 0.11 eV. By axis, it is first reached at 3.50 eV across c and 3.39 eV along c.", "Up to 10 eV, the mean ε₂, smoothed by 0.1 eV, has peaks of 5.7 at 4.1 eV, 6.2 at 5.0 eV and 3.3 at 8.3 eV.", "The mean index rises by 0.1075 from 656 to 486 nm, for an Abbe number of 10.8, which doesn't count, since with phonons the crystal would absorb some of that light across its indirect gap.", "Sunlight (AM1.5G) offers 6.1 mA/cm² above the band gap of 2.51 eV, of which a film 500 nm thick on a mirror, with no reflection at its front, absorbs 0.6 by direct transitions. With only the radiative loss of a perfect absorber with that gap, a film's efficiency would be 1.2%. With so indirect a gap a real film also absorbs with a phonon's help, as silicon does, and could be far more efficient.", "The remaining notes are on the crystal's structure and ground state.", "Another structure of this formula, one from Alexandria in space group R-3, lies 57 meV per atom below the crystal.", "The magnetic order is undecided, since the lowest states are too close to rank with confidence."]}, "run_times": {"this_property": ["HSE06 single point with band energies (20 atoms, 32 k-points, bands at 2 k-points, spin-polarised): 51 s on 16 vCPUs (AMD EPYC).", "r²SCAN+U single point with independent-particle optics (20 atoms, 108 k-points, 175 bands, k·p interpolation between the k-points, spin-polarised): 51 s on 16 vCPUs (AMD EPYC).", "r²SCAN+U single point with independent-particle optics (20 atoms, 108 k-points, 1 k-point for the optics, 41 empty bands, spin-polarised): 28 s on 16 vCPUs (AMD EPYC).", "Together these used 35 vCPU-minutes."]}}